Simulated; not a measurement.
{"what": "The least recoil energy that knocks SiH off a surface, as in sputtering and in the ion step of plasma atomic layer etching", "surface": "4H-SiC(0001), with one H on each top Si atom", "kick": "It's given to the group SiH, led by its Si, 50° from the outward normal, towards one azimuth that was drawn at random from those with no atom straight ahead.", "series": "Other records change the material, its ending, the modifier, its coverage, the kicked atoms or the angle.", "method": "Born–Oppenheimer molecular dynamics in plane-wave PAW DFT, with r²SCAN in VASP, a cutoff of 400 eV and no dipole correction. It has a shifted 2×2 mesh, Gaussian smearing of 0.08 eV, whose free energy it follows, and the PAW files C, H and Si.", "search": "The kicked atoms are given one common velocity, and the rest start still, at 0 K. Velocity Verlet moves them on VASP's forces, with no thermostat and a time step that keeps each move under about 0.1 Å. As bonds stretch, the electrons are solved again from spin-polarised starts, and a lower state is taken. A trial near the threshold then goes back to about where that state became the lower. The energy that it still gains is added to the outward motion of the kicked atoms and their ligands. A trial ends once the leading atom has turned back, or has come clear, with whatever it carries, by 2.5 Å more than the covalent radii's sum and at least 4 Å, or by 0.8 Å less once it's over the whole slab and pulled by under 0.2 eV/Å. One that does neither in 1.6 ps or 700 steps, or that nears the slab's next image, counts as not leaving. One that is clear counts as leaving if it has energy to spare. That is its kinetic energy along the normal, less the binding that remains and the numerical drift of the total energy, of which a hot molecule, or one with atoms that weren't kicked, is charged only its rise's share. The binding comes from the slab and the fragment calculated apart, each neutral and as it stands. Kicks are tried until one that takes it off and one that doesn't lie within 6%. That assumes that a stronger kick never does less, which can fail where the atom runs into others or can take them with it. Where that seemed likely, a weaker kick was tried too.", "limits": "This is one site and one direction, and counts only the first flight. What leaves is taken to be neutral, and the electrons stay in their lowest state that was found. Their total spin is free to change, which a real flight may be too quick for, and would then cost more. There are no vibrations, which would spread the threshold, and no spin–orbit coupling, which would lower it for a heavy open-shell atom. It isn't the ion energy at which sputtering begins, since an ion passes on only part of its energy, and that has to be turned outwards.", "check_against_measurements": "Three thresholds in r²SCAN were checked against electron-beam damage. A threshold's largest part is the energy to free an atom, which was checked by 24 elements' cohesive energies, without zero-point or spin–orbit terms. In r²SCAN those are a mean of 0.36 eV (6%) off, and the differences between elements 0.51 eV (25%), of which 94% have the right sign. The three thresholds meet the marks that were set beforehand, and those differences miss theirs, of 20%. Neither check has a surface of this sort, so it's unchecked.", "slab": "C₄₈H₂₄Si₄₈, over 98 Å². The slab was cut from the bulk crystal, with 4 bilayers and an H-capped back. The lowest bilayer and its H are held. It ends on a hexagonally stacked bilayer, which is one of this polytype's two sorts of terrace. Its lattice is r²SCAN+rVV10's, from our DFT code. Its free atoms were relaxed in r²SCAN in VASP, to a largest force of 0.01 eV/Å.", "threshold_in_r²SCAN": {"eV": 14.5, "between_eV": [14.13, 14.91], "found": "as the middle of those two kicks, to within 2.7%", "the_Si_leaves_just_above_it_as": "SiH", "ratio_to_the_frozen_removal_energy": 1.41}, "the_kicked_atoms": {"about": "In r²SCAN, before the kick. Bonds are judged by distance, up to 1.25 times the covalent radii's sum, but none is counted between a compound's cations, and only one for an H on a non-metal. Bader's charges scatter by about 0.1 e between like atoms, and divide a bond between the host's own atoms unreliably.", "kicked_mass_Da": 29.1, "depth_of_the_Si_under_the_highest_atom_Å": 1.49, "bonds_to_the_rest_Å": {"Si–C": [1.88, 1.88, 1.88]}, "bonds_within_the_group_Å": {"Si–H": [1.49]}, "in_the_way": "Going straight, a kicked Si would pass 1.62 Å from C 81. They're 1.88 Å apart at rest, and their covalent radii sum to 1.87. So it probably has to squeeze past, and the threshold may not be a measure of its bonds alone.", "Bader_charges_e": {"the_kicked_Si": 2.69, "the_whole_group": 2.05, "mean_of_the_atoms_that_hold_it": {"C": -2.73}}, "the_slab's_gap_on_these_k_points_eV": 3.14}, "frozen_removal_energy": {"about": "The energy to take the kicked atoms far away with every atom frozen, theirs and the slab's, as single points on the r²SCAN structure. The slab and the free atoms are each neutral, and each the lowest that a few starting spins led to. The other methods start from r²SCAN's electronic states, and only rVV10 has long-range dispersion. Nothing relaxes, so it's more than a desorption energy.", "eV": {"r²SCAN": 10.27, "r²SCAN+rVV10": 10.5, "PBEsol": 10.71, "RPBE": 9.41, "HSE06": 10.54}, "the_methods": "agree that it costs energy", "spread_eV": 1.3, "spread_%_of_r²SCAN's": 12.7, "moments_in_r²SCAN_μB": {"free SiH": 1, "the slab that is left": 1.0}}, "trials_in_r²SCAN": [{"kick_eV": 12.01, "outcome": "the Si turned back", "after_fs": 181, "steps_calculated": 144, "highest_rise_of_the_group's_centre_Å": 2.24, "gained_by_changes_of_spin_state_eV": 0.04, "drift_of_the_total_energy_%_of_the_kick": 0.4}, {"kick_eV": 14.13, "outcome": "the Si turned back", "after_fs": 156, "steps_calculated": 171, "highest_rise_of_the_group's_centre_Å": 3.29, "gained_by_changes_of_spin_state_eV": 0.06, "drift_of_the_total_energy_%_of_the_kick": 0.3}, {"kick_eV": 14.91, "outcome": "SiH leaves", "after_fs": 258, "steps_calculated": 219, "highest_rise_of_the_group's_centre_Å": 4.86, "kinetic_energy_along_the_normal_eV": 0.09, "binding_that_remains_eV": 0.06, "spare_eV": 0.01, "gained_by_changes_of_spin_state_eV": 0.06, "drift_of_the_total_energy_%_of_the_kick": 0.6}, {"kick_eV": 22.82, "outcome": "SiH₂ leaves", "after_fs": 81, "steps_calculated": 119, "highest_rise_of_the_group's_centre_Å": 4.94, "kinetic_energy_along_the_normal_eV": 4.44, "binding_that_remains_eV": 0.05, "spare_eV": 4.38, "gained_by_changes_of_spin_state_eV": 0.01, "drift_of_the_total_energy_%_of_the_kick": 0.1}], "the_slowest_flight_that_left": {"about": "In r²SCAN, after the kick of 14.91 eV. The rise, the kinetic energy and the pull are along the normal, for the centre of mass of the kicked atoms with any ligands that hung on them, less any that have broken away. Their moment is that within the PAW spheres, which hold only part of it.", "columns": ["fs", "rise_Å", "kinetic_energy_eV", "the_cell's_potential_energy_eV", "pull_back_eV_per_Å", "moment_μB"], "rows": [[8.36, 0.52, 5.19, 3.84, 2.46, 0.0], [17.41, 1.0, 3.53, 7.81, 3.95, 0.0], [29.84, 1.53, 2.27, 9.57, 1.44, 0.2], [43.39, 2.02, 1.6, 10.08, 1.13, 0.07], [59.97, 2.52, 1.24, 10.19, 0.3, 0.0], [78.38, 3.01, 0.82, 10.75, 1.12, 0.0], [105.82, 3.51, 0.27, 11.85, 0.61, 0.16], [150.53, 4.01, 0.14, 11.66, 0.13, 0.28], [213.66, 4.51, 0.08, 11.93, -0.02, 0.28]], "hardest_pull_eV_per_Å": 3.96, "at_a_rise_of_Å": 0.95, "as_SiH_comes_clear": {"angle_from_the_normal_deg": 73, "kinetic_energy_of_its_sideways_motion_eV": 0.94, "kinetic_energy_of_its_rotation_and_vibration_eV": 0.05, "kinetic_energy_of_the_slab_eV": 2.3, "largest_move_of_an_atom_of_the_slab_Å": 0.27}}, "tests_of_the_method": {"The frozen removal energy in r²SCAN on a Γ-centred 3×3 mesh": {"eV": 10.27, "difference_eV": 0.0, "difference_%": 0.0}}, "structure": {"about": "In Å, with atoms counted from 0.", "cell": [[10.652, 0.0, 0.0], [-5.326, 9.225, 0.0], [0.0, 0.0, 24.8]], "symbols": ["C", "C", "C", "C", "C", "C", "C", "C", "C", "C", "C", "C", "Si", "Si", "Si", "Si", "Si", "Si", "Si", "Si", "Si", "Si", "Si", "Si", "C", "C", "C", "C", "C", "C", "C", "C", "C", "C", "C", "C", "Si", "Si", "Si", "Si", "Si", "Si", "Si", "Si", "Si", "Si", "Si", "Si", "C", "C", "C", "C", "C", "C", "C", "C", "C", "C", "C", "C", "Si", "Si", "Si", "Si", "Si", "Si", "Si", "Si", "Si", "Si", "Si", "Si", "C", "C", "C", "C", "C", "C", "C", "C", "C", "C", "C", "C", "Si", "Si", "Si", "Si", "Si", "Si", "Si", "Si", "Si", "Si", "Si", "Si", "H", "H", "H", "H", "H", "H", "H", "H", "H", "H", "H", "H", "H", "H", "H", "H", "H", "H", "H", "H", "H", "H", "H", "H"], "positions": [[-2.663, 4.612, 3.098], [-2.663, 7.687, 3.098], [0.0, 0.0, 3.098], [0.0, 3.075, 3.098], [0.0, 6.15, 3.098], [2.663, 1.537, 3.098], [2.663, 4.612, 3.098], [2.663, 7.687, 3.098], [5.326, 0.0, 3.098], [5.326, 3.075, 3.098], [5.326, 6.15, 3.098], [7.989, 1.537, 3.098], [-1.775, 6.15, 3.729], [3.551, 0.0, 3.729], [0.888, 1.537, 3.729], [0.888, 4.612, 3.729], [0.888, 7.687, 3.729], [3.551, 3.075, 3.729], [3.551, 6.15, 3.729], [8.876, 0.0, 3.729], [6.214, 1.537, 3.729], [6.214, 4.612, 3.729], [-4.438, 7.687, 3.729], [-1.775, 3.075, 3.729], [-1.775, 6.15, 5.618], [3.551, 0.0, 5.618], [0.888, 1.537, 5.618], [0.888, 4.612, 5.618], [0.888, 7.687, 5.618], [3.551, 3.075, 5.618], [3.551, 6.15, 5.618], [8.877, 0.0, 5.618], [6.214, 1.537, 5.618], [6.214, 4.612, 5.618], [-4.438, 7.687, 5.618], [-1.775, 3.075, 5.618], [-2.663, 4.612, 6.244], [-2.663, 7.687, 6.244], [0.0, 0.0, 6.244], [0.0, 3.075, 6.244], [0.0, 6.15, 6.244], [2.663, 1.537, 6.244], [2.663, 4.612, 6.244], [2.663, 7.687, 6.244], [5.326, 0.0, 6.244], [5.326, 3.075, 6.244], [5.326, 6.15, 6.244], [7.989, 1.537, 6.244], [-2.662, 4.612, 8.13], [-2.662, 7.687, 8.13], [0.001, 0.0, 8.13], [0.001, 3.075, 8.13], [0.001, 6.15, 8.13], [2.664, 1.537, 8.13], [2.664, 4.612, 8.13], [2.664, 7.687, 8.13], [5.327, 0.0, 8.13], [5.327, 3.075, 8.13], [5.327, 6.15, 8.13], [7.99, 1.537, 8.13], [-0.887, 4.612, 8.763], [-0.887, 7.687, 8.763], [1.776, 0.0, 8.763], [1.776, 3.075, 8.763], [1.776, 6.15, 8.763], [4.439, 1.537, 8.763], [4.439, 4.612, 8.763], [4.439, 7.687, 8.763], [7.102, 0.0, 8.763], [7.102, 3.075, 8.763], [-3.55, 6.15, 8.763], [-0.887, 1.537, 8.763], [-0.887, 4.612, 10.658], [-0.887, 7.687, 10.658], [1.776, 0.0, 10.658], [1.776, 3.075, 10.658], [1.776, 6.15, 10.658], [4.439, 1.537, 10.658], [4.439, 4.612, 10.658], [4.439, 7.687, 10.658], [7.102, 0.0, 10.658], [7.102, 3.075, 10.658], [-3.55, 6.15, 10.658], [-0.887, 1.537, 10.658], [-2.662, 4.612, 11.272], [-2.662, 7.687, 11.272], [0.001, 0.0, 11.272], [0.001, 3.075, 11.272], [0.001, 6.15, 11.272], [2.664, 1.537, 11.272], [2.664, 4.612, 11.272], [2.664, 7.687, 11.272], [5.327, 0.0, 11.272], [5.327, 3.075, 11.272], [5.327, 6.15, 11.272], [7.99, 1.537, 11.272], [-2.663, 4.612, 2.0], [-2.663, 7.687, 2.0], [0.0, 0.0, 2.0], [0.0, 3.075, 2.0], [0.0, 6.15, 2.0], [2.663, 1.537, 2.0], [2.663, 4.612, 2.0], [2.663, 7.687, 2.0], [5.326, 0.0, 2.0], [5.326, 3.075, 2.0], [5.326, 6.15, 2.0], [7.989, 1.537, 2.0], [-2.662, 4.612, 12.761], [-2.662, 7.687, 12.761], [0.001, 0.0, 12.761], [0.001, 3.075, 12.761], [0.001, 6.15, 12.761], [2.664, 1.537, 12.761], [2.663, 4.612, 12.761], [2.663, 7.687, 12.761], [5.327, -0.001, 12.761], [5.327, 3.074, 12.761], [5.327, 6.149, 12.761], [7.99, 1.537, 12.761]], "held_atoms": [0, 1, 2, 3, 4, 5, 6, 7, 8, 9, 10, 11, 12, 13, 14, 15, 16, 17, 18, 19, 20, 21, 22, 23, 96, 97, 98, 99, 100, 101, 102, 103, 104, 105, 106, 107], "kicked_atoms": [84, 108], "direction_of_the_kick": [-0.441, -0.626, 0.643], "moves_of_over_0.2_Å_by_the_end_of_the_trial_at_14.91_eV": {"C 81": [-0.07, -0.14, -0.16], "Si 84": [-4.52, -6.3, 4.92], "H 108": [-3.62, -5.14, 3.01], "H 111": [-0.02, -0.23, 0.05], "H 112": [-0.17, 0.16, -0.03], "H 113": [0.26, -0.05, 0.04], "H 115": [-0.24, 0.12, 0.03]}}, "run_times": ["r²SCAN relaxation in VASP (120 atoms): 690 s on 32 vCPUs (Intel Xeon).", "single point in VASP (r²SCAN), 6 runs (117 to 120 atoms): 85 to 1,390 s each on 32 vCPUs (AMD EPYC, Intel Xeon).", "single points of a free atom or molecule in VASP, in several spin states (r²SCAN), 3 runs (2 to 3 atoms): 25 to 44 s each on 16 vCPUs (AMD EPYC).", "a leg of a r²SCAN trajectory in VASP, 19 runs (120 atoms): 2,977 to 6,315 s each on 32 vCPUs (AMD EPYC, Intel Xeon).", "single points in VASP (r²SCAN, r²SCAN+rVV10, PBEsol, RPBE), 2 runs (118 to 120 atoms): 149 to 467 s each on 32 vCPUs (Intel Xeon).", "single points of a free atom or molecule in VASP, in several spin states (r²SCAN, r²SCAN+rVV10, PBEsol, RPBE) (2 atoms): 56 s on 16 vCPUs (AMD EPYC).", "r²SCAN single point in VASP, with Bader's charges by critic2 (120 atoms): 109 s on 32 vCPUs (AMD EPYC).", "single points in VASP (r²SCAN, HSE06), 2 runs (118 to 120 atoms): 1,027 to 2,169 s each on 32 vCPUs (AMD EPYC).", "single points of a free atom or molecule in VASP, in several spin states (r²SCAN, HSE06) (2 atoms): 41 s on 16 vCPUs (Intel Xeon)."]}